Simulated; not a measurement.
{"material": "amorphous Si₀.₉B₀.₁O₁.₄₂N₀.₃₅ on GaN", "family": "amorphous insulators on GaN and silicon carbide", "design": {"channel": "GaN", "host": "Si", "guest": "B", "share": 0.1, "nitrogen": 0.2}, "what": "one cell of amorphous Si₀.₉B₀.₁O₁.₄₂N₀.₃₅", "formula": "B4N16O60Si39", "method": "Quenched from the melt with the learned potential PET-MAD, which also gave the vibrations, and relaxed with its cell in r²SCAN (our DFT code). The gap with vibrations is from one snapshot, so its difference from the gap at rest is noisy. A gap is at Γ. It passes over one filled level for every 20 anions, and up to as many empty ones that are spread over fewer than ten atoms. The optical permittivity is from r²SCAN in VASP.", "check_against_measurements": {"summary": "Barriers for holes were compared with 18 photoemission values from three groups, mostly of simple oxides on GaN. A change of insulator within one group's values was 0.63 eV off, against 1.03 eV for predicting no change, but among the metal oxides alone it was hardly better than predicting no change. Barriers for electrons failed the same check (1.6 eV off, no better than no change), and oxynitrides, the interface's own dipole and the other properties are unchecked.", "properties": {"barrier for holes": {"bar": "missed, with an error in a change of 0.63 eV, where 0.5 was allowed and predicting no change gives 1.03", "least_change_taken_as_resolved": "0.65 eV"}}, "failed": {"barrier for electrons": "an error in a change of 1.63 eV, against a bar of 0.50 and 1.60 for predicting no change"}}, "known_limit": "Against 12 measured cases on GaN and SiC, ten of this method's conduction edges were within about 0.8 eV, as often high as low. MgO's was about 3 eV too low, and that of an oxide of Al and Ti 1.5 eV too high. So a change in the barrier for electrons between insulators was no better than predicting none.", "caveats": ["By our own rule, a cell is partly crystallised if its cations' strongest Bragg peak is over half a perfect crystal's. Glassy ones have 0.15 to 0.4 of it, and some lie between.", "The hybrid's gaps of these glasses can miss those of real films by about 2 eV either way. Silica's is 9.9 eV against a measured 8.9 (Afanas'ev and Stesmans, 2000), and MgO's barriers on GaN are 2.3 eV for holes and 0.1 for electrons, against a measured 1.2 and 2.8 (Supardan and colleagues, 2019)."], "quench_ps": 13.8, "partly_crystallised": false, "density_g_cm3": 2.384, "optical_permittivity_zz": 2.477, "gap_ev": {"r2scan": 4.218, "hse06": 5.194, "dielectric_dependent_pbe0": 7.391, "dielectric_dependent_pbe0_with_vibrations": 8.916}, "cations": {"B": {"anions_around": 2.75, "median_bond_angstrom": 1.373}, "Si": {"anions_around": 3.974, "median_bond_angstrom": 1.633}}, "largest_force_left_ev_angstrom": 0.029, "structure_from_learned_potential": {"lattice_angstrom": [[11.795, 0.0, 0.0], [0.0, 11.795, 0.0], [0.0, 0.0, 11.795]], "sites_fractional": [["O", 0.3992, 0.0021, 0.8235], ["Si", 0.1756, 0.9213, 0.0624], ["O", 0.5328, 0.5645, 0.9], ["O", 0.938, 0.8255, 0.5832], ["Si", 0.7594, 0.5936, 0.1575], ["O", 0.148, 0.9792, 0.1852], ["Si", 0.6827, 0.3034, 0.0322], ["O", 0.9706, 0.1704, 0.0895], ["O", 0.7768, 0.0284, 0.1448], ["B", 0.2277, 0.8412, 0.6078], ["O", 0.1846, 0.6402, 0.8769], ["O", 0.9835, 0.2618, 0.7214], ["N", 0.6578, 0.5181, 0.5152], ["O", 0.8224, 0.8842, 0.32], ["O", 0.2488, 0.0931, 0.4152], ["O", 0.0723, 0.146, 0.553], ["N", 0.665, 0.161, 0.0033], ["O", 0.949, 0.5104, 0.8532], ["Si", 0.762, 0.1813, 0.4497], ["Si", 0.8778, 0.813, 0.7105], ["O", 0.9636, 0.3351, 0.5091], ["O", 0.8581, 0.6824, 0.7502], ["O", 0.6756, 0.7194, 0.3686], ["O", 0.2249, 0.739, 0.6643], ["O", 0.3736, 0.4091, 0.9146], ["Si", 0.72, 0.3555, 0.7967], ["Si", 0.2996, 0.5725, 0.2023], ["O", 0.9647, 0.5468, 0.6172], ["Si", 0.9191, 0.2968, 0.1306], ["B", 0.0736, 0.3022, 0.7728], ["O", 0.7557, 0.363, 0.9292], ["Si", 0.4508, 0.9236, 0.5374], ["O", 0.8128, 0.1057, 0.3469], ["B", 0.75, 0.0821, 0.0467], ["Si", 0.6133, 0.4015, 0.4592], ["O", 0.6335, 0.6358, 0.1265], ["N", 0.5367, 0.3086, 0.5489], ["Si", 0.1616, 0.6574, 0.016], ["O", 0.1128, 0.2616, 0.3684], ["Si", 0.142, 0.7285, 0.3554], ["O", 0.2723, 0.0064, 0.0065], ["N", 0.1877, 0.7846, 0.0655], ["O", 0.6279, 0.0259, 0.8274], ["Si", 0.6371, 0.8187, 0.6883], ["O", 0.6635, 0.733, 0.5871], ["Si", 0.7593, 0.9981, 0.2809], ["O", 0.5241, 0.4282, 0.3501], ["Si", 0.0977, 0.9436, 0.8394], ["N", 0.5736, 0.3681, 0.7924], ["Si", 0.716, 0.1204, 0.869], ["Si", 0.1108, 0.9204, 0.3024], ["O", 0.6536, 0.113, 0.4977], ["O", 0.493, 0.8588, 0.4264], ["O", 0.0514, 0.0265, 0.3689], ["N", 0.5382, 0.9233, 0.6512], ["Si", 0.2922, 0.0653, 0.8844], ["Si", 0.2987, 0.3219, 0.8375], ["O", 0.3258, 0.8916, 0.5746], ["O", 0.3837, 0.7154, 0.8123], ["O", 0.9727, 0.3864, 0.0419], ["O", 0.8343, 0.6955, 0.2093], ["O", 0.8458, 0.1683, 0.56], ["Si", 0.9661, 0.2251, 0.5876], ["Si", 0.5088, 0.4312, 0.9111], ["O", 0.3612, 0.3324, 0.7127], ["N", 0.4086, 0.229, 0.3174], ["O", 0.0253, 0.4957, 0.3973], ["Si", 0.2492, 0.7324, 0.8008], ["O", 0.4889, 0.7497, 0.005], ["O", 0.1306, 0.9016, 0.5881], ["Si", 0.9447, 0.514, 0.9915], ["Si", 0.5177, 0.7077, 0.1323], ["Si", 0.809, 0.746, 0.3348], ["N", 0.9949, 0.8955, 0.7524], ["N", 0.7206, 0.3116, 0.3969], ["O", 0.038, 0.8003, 0.29], ["O", 0.7591, 0.8779, 0.7199], ["O", 0.5647, 0.3762, 0.0282], ["O", 0.4216, 0.6325, 0.193], ["Si", 0.4932, 0.3023, 0.6906], ["Si", 0.7047, 0.6439, 0.4858], ["O", 0.7442, 0.2175, 0.7749], ["Si", 0.5134, 0.9132, 0.3005], ["Si", 0.5128, 0.028, 0.7523], ["O", 0.0876, 0.6801, 0.4714], ["N", 0.9281, 0.3346, 0.2711], ["O", 0.7491, 0.4956, 0.2554], ["Si", 0.8904, 0.5472, 0.7341], ["O", 0.5278, 0.8238, 0.2022], ["N", 0.8538, 0.6603, 0.4469], ["N", 0.8266, 0.0577, 0.9468], ["O", 0.4067, 0.9988, 0.2803], ["N", 0.0522, 0.9696, 0.9783], ["O", 0.3251, 0.1977, 0.893], ["O", 0.2415, 0.562, 0.0805], ["N", 0.7711, 0.3016, 0.144], ["Si", 0.3723, 0.1044, 0.3599], ["Si", 0.1198, 0.1335, 0.4236], ["B", 0.0283, 0.8778, 0.6342], ["Si", 0.9779, 0.5957, 0.486], ["N", 0.1605, 0.3417, 0.8226], ["O", 0.3241, 0.4422, 0.249], ["O", 0.4462, 0.0671, 0.4866], ["O", 0.2171, 0.6325, 0.2944], ["N", 0.5053, 0.1545, 0.686], ["O", 0.203, 0.8558, 0.8411], ["O", 0.0336, 0.6067, 0.034], ["Si", 0.0139, 0.3599, 0.3831], ["Si", 0.5387, 0.1629, 0.5469], ["O", 0.7893, 0.4495, 0.7247], ["O", 0.8215, 0.5498, 0.0434], ["Si", 0.7831, 0.3642, 0.276], ["Si", 0.4165, 0.3622, 0.3048], ["Si", 0.5004, 0.6963, 0.88], ["Si", 0.9544, 0.0642, 0.0058], ["O", 0.1718, 0.0587, 0.8103], ["O", 0.6254, 0.9918, 0.3018], ["O", 0.5967, 0.7565, 0.8039], ["O", 0.2134, 0.8489, 0.3686]]}, "structure_after_r2scan": {"lattice_angstrom": [[11.842, 0.12, 0.185], [0.12, 11.454, 0.359], [0.185, 0.359, 11.944]], "sites_fractional": [["O", 0.3981, 0.9946, 0.817], ["Si", 0.1725, 0.913, 0.0596], ["O", 0.5213, 0.5629, 0.9166], ["O", 0.9524, 0.8463, 0.5769], ["Si", 0.7615, 0.6105, 0.1502], ["O", 0.1423, 0.9767, 0.1761], ["Si", 0.6709, 0.3001, 0.0356], ["O", 0.9634, 0.1678, 0.0815], ["O", 0.7954, 0.0296, 0.1379], ["B", 0.2367, 0.8095, 0.6179], ["O", 0.2074, 0.6185, 0.9035], ["O", 0.9808, 0.2547, 0.7036], ["N", 0.6775, 0.5319, 0.5167], ["O", 0.848, 0.8914, 0.3095], ["O", 0.2376, 0.097, 0.4016], ["O", 0.0525, 0.1333, 0.5398], ["N", 0.6632, 0.1564, 0.003], ["O", 0.9515, 0.5201, 0.8501], ["Si", 0.745, 0.1793, 0.4482], ["Si", 0.8848, 0.8294, 0.7014], ["O", 0.9426, 0.3304, 0.4925], ["O", 0.8654, 0.6925, 0.7365], ["O", 0.6952, 0.7357, 0.3652], ["O", 0.2158, 0.7105, 0.686], ["O", 0.3584, 0.4069, 0.9103], ["Si", 0.7122, 0.366, 0.8026], ["Si", 0.3075, 0.5598, 0.214], ["O", 0.9679, 0.538, 0.616], ["Si", 0.9094, 0.2942, 0.1251], ["B", 0.0709, 0.2948, 0.7506], ["O", 0.7411, 0.372, 0.9336], ["Si", 0.454, 0.904, 0.5455], ["O", 0.8005, 0.108, 0.3456], ["B", 0.7518, 0.078, 0.0402], ["Si", 0.6272, 0.4194, 0.4664], ["O", 0.6411, 0.6717, 0.126], ["N", 0.5525, 0.331, 0.5604], ["Si", 0.1637, 0.6438, 0.0335], ["O", 0.1017, 0.2639, 0.3575], ["Si", 0.1586, 0.724, 0.3632], ["O", 0.2695, 0.9981, 0.9986], ["N", 0.1914, 0.7725, 0.077], ["O", 0.6197, 0.0372, 0.8214], ["Si", 0.6475, 0.8218, 0.6903], ["O", 0.6827, 0.7472, 0.5856], ["Si", 0.7678, 0.9998, 0.2738], ["O", 0.5275, 0.4489, 0.3666], ["Si", 0.0962, 0.9396, 0.8399], ["N", 0.5659, 0.3705, 0.7996], ["Si", 0.7118, 0.1211, 0.8673], ["Si", 0.1107, 0.917, 0.297], ["O", 0.6261, 0.1184, 0.4838], ["O", 0.5043, 0.8562, 0.4298], ["O", 0.0456, 0.023, 0.3588], ["N", 0.5413, 0.92, 0.6534], ["Si", 0.2909, 0.0603, 0.8752], ["Si", 0.2911, 0.3265, 0.8248], ["O", 0.3436, 0.8308, 0.5795], ["O", 0.3888, 0.723, 0.8132], ["O", 0.9619, 0.3865, 0.0323], ["O", 0.8474, 0.6984, 0.2034], ["O", 0.8257, 0.1604, 0.559], ["Si", 0.9476, 0.2172, 0.5772], ["Si", 0.4931, 0.4264, 0.9162], ["O", 0.3631, 0.3538, 0.7068], ["N", 0.4273, 0.2315, 0.4073], ["O", 0.027, 0.4981, 0.3903], ["Si", 0.2529, 0.718, 0.8155], ["O", 0.4882, 0.7639, 0.0004], ["O", 0.1524, 0.8902, 0.5933], ["Si", 0.9413, 0.5218, 0.9859], ["Si", 0.5118, 0.7174, 0.1286], ["Si", 0.83, 0.7504, 0.3262], ["N", 0.0001, 0.9038, 0.7472], ["N", 0.7165, 0.3192, 0.3942], ["O", 0.0497, 0.7875, 0.295], ["O", 0.7632, 0.8915, 0.7171], ["O", 0.5456, 0.363, 0.0329], ["O", 0.428, 0.6134, 0.1743], ["Si", 0.495, 0.3126, 0.6925], ["Si", 0.723, 0.6611, 0.4858], ["O", 0.7453, 0.2284, 0.7779], ["Si", 0.516, 0.9137, 0.3025], ["Si", 0.5097, 0.0315, 0.7426], ["O", 0.1046, 0.6688, 0.4801], ["N", 0.9197, 0.3414, 0.2593], ["O", 0.7384, 0.5034, 0.2436], ["Si", 0.8928, 0.5528, 0.7316], ["O", 0.4933, 0.8249, 0.2088], ["N", 0.8706, 0.6698, 0.4448], ["N", 0.8244, 0.0527, 0.9397], ["O", 0.4221, 0.0221, 0.292], ["N", 0.0487, 0.9618, 0.9772], ["O", 0.3221, 0.1958, 0.8785], ["O", 0.2269, 0.54, 0.113], ["N", 0.7605, 0.2987, 0.1443], ["Si", 0.37, 0.0976, 0.3902], ["Si", 0.1066, 0.1304, 0.413], ["B", 0.0436, 0.8847, 0.6326], ["Si", 0.9878, 0.5931, 0.4861], ["N", 0.153, 0.3378, 0.8002], ["O", 0.3321, 0.4248, 0.2738], ["O", 0.4183, 0.0428, 0.5105], ["O", 0.2452, 0.6303, 0.312], ["N", 0.4896, 0.1626, 0.6727], ["O", 0.1951, 0.8412, 0.8479], ["O", 0.0318, 0.6055, 0.0337], ["Si", 0.0013, 0.3632, 0.3699], ["Si", 0.5158, 0.1895, 0.5306], ["O", 0.7856, 0.4637, 0.7318], ["O", 0.8186, 0.5674, 0.0344], ["Si", 0.7744, 0.368, 0.2678], ["Si", 0.4265, 0.3668, 0.35], ["Si", 0.5018, 0.7005, 0.883], ["Si", 0.9466, 0.0564, 0.0069], ["O", 0.1731, 0.0545, 0.8041], ["O", 0.6357, 0.9762, 0.2806], ["O", 0.6075, 0.7471, 0.8045], ["O", 0.2179, 0.8531, 0.3659]]}, "run_times": ["r²SCAN and HSE06 on the channel's crystal in our DFT code (4 atoms): 11 s on 16 vCPUs (Intel Xeon).", "melt, quench and vibrations of the glass with PET-MAD, 6 runs (119 atoms): 2,211 to 2,917 s each on 4 vCPUs (AMD EPYC).", "r²SCAN relaxation of the glass in our DFT code, 6 runs (119 atoms): 170 to 788 s each on 16 vCPUs (Intel Xeon).", "levels of the glass in our DFT code, once with HSE06 and twice with dielectric-dependent PBE0, 6 runs (119 atoms): 222 to 330 s each on 16 vCPUs (AMD EPYC, Intel Xeon).", "melt and quench of the insulator on the channel with PET-MAD, 10 runs (312 atoms): 1,081 to 2,598 s each on 16 vCPUs (AMD EPYC, Intel Xeon).", "r²SCAN relaxation of the stack in our DFT code, 10 runs (402 atoms): 479 to 1,534 s each on 16 vCPUs (AMD EPYC, Intel Xeon)."]}